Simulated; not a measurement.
{"formula": "TaRu2Te6", "space_group": "C2/m", "property": "band gap", "method": {"name": "HSE06, without phonons or spin–orbit coupling", "program": "dft", "known_error": "In our tests HSE06 left no gap in two magnets that are measured to have one of about 1 eV or more."}, "notes": ["The calculation keeps the crystal's symmetry, so it could miss a gap that needs orbitals or charges to order, or atoms to pair.", "Spin–orbit coupling, which is left out, can open a gap in a partly filled 4d or 5d shell.", "An atomic sphere holds only a third to three quarters of a 4d or 5d ion's spin."], "caution": "The crystal's structure or ground state is in some doubt; see the notes after the results.", "values": {"band_gap_eV": 0.0, "sizes_of_the_largest_moments_within_atomic_spheres_μB": {"Ru": 0.15, "Ta": 0.12}}, "structure": {"cell": {"a": 14.239, "b": 3.756, "c": 10.38, "beta": 122.48}, "sites": [["Ru", "4i", 0.3598, 0, 0.7076], ["Ta", "2a", 0, 0, 0], ["Te", "4i", 0.0013, 0, 0.2689], ["Te", "4i", 0.3001, 0, 0.4106], ["Te", "4i", 0.3305, 0, 0.9314]], "relaxed_in": "r²SCAN+rVV10", "starting_structure": "a calculated one from the Open Quantum Materials Database"}, "ground_state": {"method": "r²SCAN+rVV10", "program": "dft", "energy_above_hull_meV_per_atom": 125, "band_gap_eV": 0.0, "band_gap_with_spin_orbit_eV": 0.0, "magnetic_order": "ferromagnetic", "kind_of_order_is_decided_in_this_method": false}, "notes_on_the_results": {"notes": ["Neither spin has a gap at the Fermi level in HSE06.", "The remaining notes are on the crystal's structure and ground state.", "The magnetic order is undecided, since the lowest states are too close to rank with confidence. DFT often gives a metal weak moments that the real one lacks, so this one's may not be real."]}, "run_times": {"this_property": ["HSE06 single point with band energies (9 atoms, 81 k-points, bands at 14 k-points, spin-polarised): 2.3 min on 16 vCPUs (Intel Xeon).", "PBEsol+U single point (9 atoms, 16 k-points, spin-polarised): 11 s on 4 vCPUs (Intel Xeon).", "HSE06 single point (9 atoms, 81 k-points, spin-polarised): 75 s on 16 vCPUs (AMD EPYC).", "Together these used 57 vCPU-minutes."]}}